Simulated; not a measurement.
{"formula": "KTl2InCl6", "space_group": "R-3", "property": "refractive index and optical absorption", "method": {"name": "r²SCAN+rVV10 by independent particles, moved to HSE06's gap, without excitons, local fields, phonons or spin–orbit coupling", "program": "dft", "known_error": "In our tests on 54 crystals with direct gaps over 1.2 eV, it missed the refractive index measured below the gap by 3% on average, while Abbe numbers were about a quarter too high, and absorption near the edge was often only half the measured."}, "notes": ["If p, d or f levels of Tl form a band edge, spin–orbit coupling mixes them, which can brighten a weak or forbidden transition, though not one that parity forbids.", "The onsets rest on HSE06's gap, which is too narrow in such halides, and leave out excitons, which lower a real edge and so take back part of that error. In our tests on five, that gap lay from 1.5 eV under the measured edge of absorption to 0.3 above it.", "In our tests on five halides of Tl or Pb, HSE06's gap with the coupling was 0.4 to 1.0 eV narrower than the measured one.", "The remaining notes are on the crystal's structure and ground state.", "Without spin–orbit coupling, the gap in r²SCAN+rVV10 of a halide of Tl or Pb is typically about 10% too narrow."], "caution": "Some of these results are doubtful; see the notes after them.", "values": {"refractive_index_at_long_wavelengths": 1.83, "electronic_permittivity": 3.37, "refractive_index_at_589_nm": 1.88, "refractive_index_at_589_nm_by_polarisation": {"across c": 1.88, "along c": 1.87}, "birefringence_at_long_wavelengths": 0.006, "birefringence_at_589_nm": 0.006, "abbe_number": 29, "onset_of_direct_absorption_at_1_per_μm_eV": 5.06, "onset_above_band_gap_eV": 0.3, "onset_of_direct_absorption_at_10_per_μm_eV": 5.19, "direct_absorption_at_589_nm_per_μm": 0, "efficiency_of_an_ideal_solar_cell_0.5_μm_thick_by_direct_absorption_percent": 0.0}, "structure": {"cell": {"a": 7.842, "c": 16.782}, "sites": [["K", "3a", 0, 0, 0], ["Tl", "6c", 0, 0, 0.2615], ["In", "3b", 0, 0, 0.5], ["Cl", "18f", 0.048, 0.2824, 0.5872]], "relaxed_in": "r²SCAN+rVV10", "starting_structure": "a calculated one from the Alexandria database"}, "ground_state": {"method": "r²SCAN+rVV10", "program": "dft", "energy_above_hull_meV_per_atom": 30, "magnetic_order": "none"}, "notes_on_the_results": {"notes": ["Every transition is moved up by 0.70 eV, which makes the least direct gap 5.02 eV, as in HSE06. The band gap in HSE06 is 4.76 eV, and without phonons nothing is absorbed between the two.", "The transition across r²SCAN+rVV10's least direct gap, at Γ, is weak: its Kane energy 2|p|²/m is 0.18 eV, as a mean over polarisations (0.00 across c and 0.55 along c). The first transition at that point whose mean Kane energy is 1 eV or more lies 2.13 eV higher.", "The polarisations' onsets lie close together: their spread, from where one reaches 1 per μm to where all do, is 0.08 eV.", "Up to 12 eV, the mean ε₂, smoothed by 0.1 eV, has peaks of 0.91 at 5.3 eV, 6.1 at 7.2 eV, 7.0 at 7.8 eV and 4.5 at 9.7 eV.", "Spin–orbit coupling, which is left out, narrows the least direct gap by 0.21 eV, and may move the onsets by as much.", "The remaining notes are on the crystal's structure and ground state.", "The crystal's relaxation began in space group R3 with 10 atoms in the primitive cell, and ended within 0.03 Å of the higher symmetry of space group R-3."]}, "run_times": {"this_property": ["HSE06 single point with band energies (10 atoms, 3×3×3 k-mesh, bands at 3 k-points): 29 s on 16 vCPUs (Intel Xeon).", "r²SCAN+rVV10 single point with independent-particle optics (10 atoms, 4×4×4 k-mesh, 98 bands, k·p interpolation between the k-points): 51 s on 4 vCPUs (Intel Xeon).", "r²SCAN+rVV10 single point with independent-particle optics (10 atoms, 4×4×4 k-mesh, 1 k-point for the optics, 26 empty bands): 32 s on 4 vCPUs (Intel Xeon).", "Together these used 13 vCPU-minutes."]}}